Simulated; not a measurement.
{"formula": "CrO(OH)", "space_group": "R3m", "property": "refractive index and optical absorption", "method": {"name": "r²SCAN+U+rVV10 by independent particles, moved to HSE06's gap, without excitons, local fields, phonons or spin–orbit coupling", "program": "dft", "known_error": "We have no test on magnets, and in our tests on 54 other crystals with direct gaps over 1.2 eV, it missed the refractive index measured below the gap by 3% on average."}, "notes": ["In a magnet one shift for all transitions is crude, and those within an ion's own shell, which colour many such crystals, are missing. Its magnetic order, with its orbitals, has less symmetry than the given structure, and so adds to any difference between polarisations. Domains, or warmth, would average that part out.", "The onsets share the error of HSE06's gap. In our tests on 44 magnetic insulators of 3d metals, HSE06 missed the measured gap, mostly an edge of absorption, by 0.7 eV on average, and was usually too wide.", "The remaining notes are on the crystal's structure and ground state.", "A real form can lie above another if it is made at high pressure or temperature. DFT can also misrank two forms, as r²SCAN puts rutile above anatase, and hcp Co above bcc.", "In our tests on oxides, the gap in r²SCAN with a U missed measured ones by 0.5 eV on average, and was about as often too wide as too narrow.", "r²SCAN+U+rVV10 can choose the wrong magnetic order, or give one to a crystal that really has none."], "caution": "Some of these results are doubtful; see the notes after them.", "values": {"refractive_index_at_long_wavelengths": 1.97, "electronic_permittivity": 3.88, "refractive_index_at_589_nm": 2.01, "refractive_index_at_589_nm_by_polarisation": {"across c": 2.03, "along c": 1.97}, "birefringence_at_long_wavelengths": 0.053, "birefringence_at_589_nm": 0.061, "abbe_number": 37, "onset_of_direct_absorption_at_1_per_μm_eV": 5.08, "onset_above_band_gap_eV": 0.45, "onset_of_direct_absorption_at_10_per_μm_eV": 5.41, "direct_absorption_at_589_nm_per_μm": 0, "efficiency_of_an_ideal_solar_cell_0.5_μm_thick_by_direct_absorption_percent": 0.0}, "measured": ["Measured on CrO(OH) (phase not stated): refractive index 1.975 (at 589 nm, along c).", "Measured on CrO(OH) (phase not stated): refractive index 2.155 (at 589 nm, in the basal plane)."], "structure": {"cell": {"a": 2.978, "c": 13.428}, "sites": [["Cr", "3a", 0, 0, 0], ["O", "3a", 0, 0, 0.4051], ["O", "3a", 0, 0, 0.5892], ["H", "3a", 0, 0, 0.5107]], "relaxed_in": "r²SCAN+U+rVV10 (U = 1 eV on Cr)", "starting_structure": "a measured one, of the deuterated compound, from the Crystallography Open Database"}, "ground_state": {"method": "r²SCAN+U+rVV10", "program": "dft", "energy_above_hull_meV_per_atom": 20, "magnetic_order": "antiferromagnetic"}, "notes_on_the_results": {"notes": ["Every transition is moved up by 1.53 eV, which makes the least direct gap 4.63 eV, as in HSE06. That is also its band gap.", "The transition across r²SCAN+U+rVV10's least direct gap is weak: its Kane energy 2|p|²/m is 0.02 eV, as a mean over polarisations (0.01 across c and 0.02 along c). The first transition at that point whose mean Kane energy is 1 eV or more lies 2.41 eV higher.", "Direct absorption that is under 1 per μm, but can still matter in a thick piece, begins at the least direct gap of 4.63 eV.", "Some polarisation reaches 1 per μm at 5.04 eV, and at 5.27 eV all of them do, a spread of 0.24 eV. By axis, it is first reached at 5.07 eV across c and 5.11 eV along c.", "Up to 12 eV, the mean ε₂, smoothed, has peaks of 2.3 at 5.9 eV, 7.0 at 8.2 eV and 5.9 at 9.6 eV.", "The order of its spins splits polarisations that the given structure makes alike, so the spread of the onsets is unsure, and the birefringence may owe something to that order.", "The remaining notes are on the crystal's structure and ground state.", "The crystal lies 20 meV per atom above another structure of this formula, a measured one (COD 1008756) in space group Pmn2_1.", "In its magnetic order, a distortion strains the crystal by up to 0.6%, which is averaged out in the structure that is given."]}, "run_times": {"this_property": ["HSE06 single point with band energies (8 atoms, 80 k-points, bands at 5 k-points, spin-polarised): 16 s on 16 vCPUs (AMD EPYC).", "r²SCAN+U+rVV10 single point with independent-particle optics, 2 runs (8 atoms, 800 k-points, spin-polarised): 48 s (1 k-point for the optics, 22 empty bands) and 2.4 min (29 empty bands) on 16 vCPUs (AMD EPYC).", "Together these used 55 vCPU-minutes."]}}